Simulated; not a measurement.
{"material": "amorphous SiO₂/largely crystalline HfO₂ with an oxide layer of 50% C and 50% Ta", "family": "dipole layers between amorphous silica and largely crystalline hafnia", "design": {"dopant": "Ta", "codopant": "C", "share": 50}, "added_cations_1e14_per_cm2": {"C": 3.63, "Ta": 3.63}, "method": "Learned potentials made this structure. NEP89 quenched the two films, and PET-MAD relaxed them, and then, with every mass set to 25 u, melted the middle of the stack at 5000 K, held it at 3200 K for 4.5 ps, cooled it to 1400 K in 9 ps and then to 100 K, and relaxed it. r²SCAN at 500 eV (PAW, Γ point, dipole correction) then relaxed it for up to 12 steps, towards 0.12 eV/Å. Atoms tagged 0 stayed where the potentials put them, and those tagged 2 moved as one body. The undoped stacks' and crystalline oxides' values were calculated beforehand in the DFT code, with the same PAW files. A threshold shift is the vacuum step of a blank, which is the same stack with a layer of HfO₂, less this stack's. In trials with C alone, no chain of bonds joined the silica to the hafnia in 12 of 16 cells. The shift of such a cell is that of two separate faces with the oxide between them, and not of a bonded gate stack. About half of the carbon was free CO₂.", "check_against_measurements": "This method missed its check: for six elements, differences between mean shifts were 0.32 V off, where 0.25 was allowed and predicting no change gives 0.44. That supports a large change's direction, and not its size. The other quantities are unchecked.", "limits": "There is no silicon channel, gate metal or fixed charge, and the layer was put at the interface by hand. The potentials have no explicit long-range electrostatics. PET-MAD's energies favour large dipoles more than r²SCAN's do, so it probably exaggerates differences between layers. The slab's free faces can set its gap. The melt's height is fixed by an assumed volume for each oxide, which the added thickness mostly repeats.", "note": "This is one small glass. Its step scatters from glass to glass by 0.6 to 1.2 V, depending on the layer, so only the mean of many is a prediction. A state's shares are as the DFT code divides it among the atoms, and another division would give other shares.", "zero_of_the_shifts": "The blank only adds HfO₂ to HfO₂, which should shift nothing, yet its vacuum step lies 0.26 ± 0.05 V from that of the stack with no layer, for an unknown cause. So the zero of these shifts is unsure by about that much, and those from the blank were mostly more negative than the measured ones.", "threshold_shift_of_all_cells_V": {"mean": -0.28, "standard_error": 0.088, "cells": 122, "mean_from_the_stack_with_no_layer": -0.017}, "r2SCAN": {"vacuum_step_hafnia_less_silica_eV": -0.849, "slab_gap_eV": 4.207, "highest_filled_state_shares": {"O": 0.94, "Si": 0.0, "Hf": 0.06, "Ta": 0.0, "C": 0.0}, "lowest_empty_state_shares": {"O": 0.35, "Si": 0.01, "Hf": 0.14, "Ta": 0.5, "C": 0.0}, "threshold_shift_V": -0.67, "largest_force_left_eV_per_angstrom": 0.112, "dopants": {"C": {"effective_coordination_number": 2.19, "oxygen_bond_angstrom": 1.188, "share_of_its_oxygens_on_Si": 0.22, "share_of_its_oxygens_on_Hf": 0.11}, "Ta": {"effective_coordination_number": 4.46, "oxygen_bond_angstrom": 1.898, "share_of_its_oxygens_on_Si": 0.22, "share_of_its_oxygens_on_Hf": 0.67}}, "Si_O_Si_bridges": 45, "oxygens_on_one_Si": 6, "O_O_bonds": 0}, "structure_from_the_learned_potentials": {"cell_angstrom": [10.5, 10.5, 30.0], "elements": "O Si O Si O O O Si O O Si Si O O Si Si O Si O Si O O O O O O Si O O Si Si O Si O O O O O O O O O Si O Si Si Si Si O O O O O O O O Si Si O O O O Si Si O O Si O O O O Si O O Hf O Hf O O O O O O O Hf Hf O Hf O O O O O O O O O O O Hf O Hf O O O Hf Hf O Hf O Hf O O O O Hf O O O O O Hf Hf Hf O Hf O Hf O O O O O Hf Hf O Hf Hf Hf O Hf O Hf O O O O O Ta O Ta O O O O O O C O C O C O O O Ta O C O Ta", "tags": "10011010111001110001011000111001110010000001100101111000100010110011111012112111111111122212211122222221211122212221212122211111222121122221112211111111111111111111111111", "positions_angstrom": [[6.707, 1.935, 11.752], [8.084, 5.656, 6.501], [2.458, 1.23, 7.697], [0.785, 1.711, 11.621], [4.089, 6.2, 9.848], [4.621, 7.228, 5.406], [2.416, 3.268, 9.732], [8.967, 0.831, 7.086], [3.883, 7.657, 12.064], [6.104, 7.748, 10.146], [2.938, 3.557, 11.255], [7.81, 8.662, 6.703], [7.625, 8.585, 8.336], [8.317, 6.52, 10.576], [3.156, 6.538, 11.148], [6.599, 9.131, 9.42], [8.011, 5.58, 8.13], [2.859, 3.557, 5.668], [8.404, 7.239, 6.174], [9.68, 8.895, 15.295], [5.014, 1.647, 7.144], [0.217, 10.414, 18.831], [9.995, 2.647, 11.173], [6.356, 9.006, 6.071], [0.539, 3.223, 7.866], [4.599, 8.04, 7.87], [5.959, 3.131, 10.856], [9.249, 4.191, 9.822], [6.391, 7.059, 12.463], [5.016, 5.669, 5.82], [3.93, 6.607, 8.296], [7.388, 10.199, 10.364], [1.235, 7.392, 9.12], [2.898, 5.087, 11.8], [9.648, 1.973, 6.137], [4.716, 5.544, 7.398], [1.128, 0.848, 10.275], [10.43, 6.488, 8.854], [6.643, 5.344, 5.736], [5.637, 10.237, 8.659], [2.336, 6.854, 8.054], [2.965, 3.714, 7.28], [6.07, 1.26, 8.291], [6.416, 4.761, 10.922], [5.27, 8.274, 12.642], [10.417, 3.417, 6.347], [4.815, 8.59, 6.34], [9.705, 10.007, 12.522], [9.85, 0.458, 8.38], [9.905, 9.59, 10.944], [8.178, 0.018, 12.789], [2.016, 2.579, 12.166], [1.778, 7.186, 10.63], [3.967, 4.629, 5.073], [7.546, 1.38, 7.644], [0.984, 8.976, 8.945], [6.933, 0.306, 11.794], [3.644, 0.997, 6.555], [3.87, 9.921, 6.125], [9.304, 4.615, 6.116], [4.455, 3.078, 11.406], [1.226, 3.705, 5.365], [9.061, 5.773, 9.344], [6.75, 6.428, 10.993], [8.76, 9.914, 6.298], [3.258, 1.998, 5.309], [0.158, 10.212, 9.594], [5.67, 9.801, 12.141], [6.004, 2.478, 9.376], [10.35, 7.597, 16.036], [0.247, 0.733, 12.777], [2.073, 2.758, 8.232], [8.545, 2.437, 21.339], [3.239, 9.07, 23.105], [8.483, 3.718, 19.806], [8.518, 7.598, 21.236], [1.486, 7.956, 23.39], [3.269, 7.702, 19.38], [0.083, 7.533, 18.974], [6.91, 4.883, 19.208], [8.088, 8.885, 15.536], [1.843, 5.118, 20.236], [8.395, 5.952, 17.334], [5.364, 2.546, 17.406], [3.213, 1.248, 20.744], [3.282, 6.313, 20.835], [4.947, 2.409, 21.126], [10.237, 0.043, 24.493], [8.486, 4.14, 24.919], [4.985, 4.14, 24.927], [3.139, 2.794, 19.211], [8.488, 1.334, 24.868], [1.489, 9.394, 24.917], [4.909, 5.14, 20.76], [6.462, 6.75, 15.726], [1.398, 7.634, 21.233], [10.236, 9.07, 23.104], [8.486, 9.392, 24.919], [4.986, 6.583, 24.87], [3.238, 5.29, 24.495], [10.234, 1.293, 22.909], [3.239, 0.039, 24.496], [1.484, 6.584, 24.862], [1.443, 10.322, 21.073], [1.483, 1.336, 24.866], [10.248, 0.993, 20.823], [10.092, 6.47, 20.814], [6.921, 2.364, 19.352], [6.737, 0.041, 24.496], [3.239, 3.82, 23.104], [8.485, 2.705, 23.393], [5.031, 7.684, 21.286], [6.733, 3.821, 23.106], [3.238, 1.293, 22.913], [4.987, 9.391, 24.923], [1.302, 3.708, 18.867], [6.731, 6.544, 22.914], [3.261, 10.257, 19.272], [6.734, 9.072, 23.103], [1.46, 2.378, 21.196], [10.236, 6.542, 22.909], [8.485, 7.956, 23.393], [6.735, 5.289, 24.497], [1.64, 9.002, 19.584], [9.986, 5.021, 19.265], [6.79, 0.916, 20.834], [6.142, 0.096, 16.069], [4.964, 8.948, 19.548], [1.49, 4.142, 24.919], [3.238, 6.544, 22.912], [4.99, 1.334, 24.872], [1.01, 5.056, 17.316], [8.488, 6.581, 24.863], [6.269, 6.278, 17.657], [6.738, 6.293, 20.862], [10.238, 3.818, 23.104], [4.987, 7.953, 23.394], [1.488, 2.704, 23.392], [10.238, 5.29, 24.492], [4.68, 5.187, 17.991], [5.056, 3.637, 19.204], [5.071, 10.336, 21.044], [4.986, 2.703, 23.396], [6.735, 1.295, 22.912], [2.134, 8.805, 17.145], [5.972, 3.109, 14.378], [10.292, 10.262, 15.987], [3.184, 3.431, 15.473], [10.259, 1.047, 17.392], [10.093, 2.414, 19.216], [10.166, 6.345, 17.505], [6.528, 7.491, 19.272], [8.242, 3.494, 14.638], [0.167, 4.779, 11.452], [1.058, 2.276, 17.166], [8.462, 5.114, 21.236], [8.448, 1.636, 17.151], [2.538, 7.994, 16.405], [6.332, 10.435, 18.861], [7.106, 3.309, 14.494], [3.269, 1.115, 15.542], [10.028, 3.943, 10.866], [10.004, 8.912, 13.687], [8.532, 10.484, 20.747], [2.914, 7.199, 15.672], [6.188, 8.603, 15.705], [5.053, 8.562, 14.216], [3.232, 2.276, 15.51], [5.29, 8.32, 17.347], [6.594, 1.199, 17.48]]}, "structure_after_r2SCAN": {"cell_angstrom": [10.5, 10.5, 30.0], "elements": "O Si O Si O O O Si O O Si Si O O Si Si O Si O Si O O O O O O Si O O Si Si O Si O O O O O O O O O Si O Si Si Si Si O O O O O O O O Si Si O O O O Si Si O O Si O O O O Si O O Hf O Hf O O O O O O O Hf Hf O Hf O O O O O O O O O O O Hf O Hf O O O Hf Hf O Hf O Hf O O O O Hf O O O O O Hf Hf Hf O Hf O Hf O O O O O Hf Hf O Hf Hf Hf O Hf O Hf O O O O O Ta O Ta O O O O O O C O C O C O O O Ta O C O Ta", "tags": "10011010111001110001011000111001110010000001100101111000100010110011111012112111111111122212211122222221211122212221212122211111222121122221112211111111111111111111111111", "positions_angstrom": [[6.672, 1.868, 11.796], [8.084, 5.656, 6.501], [2.458, 1.23, 7.697], [0.75, 1.673, 11.641], [4.079, 6.181, 9.843], [4.621, 7.228, 5.406], [2.414, 3.25, 9.734], [8.967, 0.831, 7.086], [3.871, 7.612, 12.07], [6.109, 7.702, 10.113], [2.927, 3.52, 11.265], [7.81, 8.662, 6.703], [7.625, 8.585, 8.336], [8.319, 6.476, 10.58], [3.142, 6.505, 11.147], [6.586, 9.111, 9.421], [8.011, 5.58, 8.13], [2.859, 3.557, 5.668], [8.404, 7.239, 6.174], [9.864, 8.618, 15.22], [5.014, 1.647, 7.144], [0.456, 10.084, 18.721], [9.969, 2.629, 11.201], [6.356, 9.006, 6.071], [0.539, 3.223, 7.866], [4.599, 8.04, 7.87], [5.954, 3.078, 10.891], [9.285, 4.172, 9.807], [6.388, 7.001, 12.434], [5.016, 5.669, 5.82], [3.93, 6.607, 8.296], [7.356, 10.155, 10.397], [1.235, 7.393, 9.12], [2.875, 5.052, 11.789], [9.648, 1.973, 6.137], [4.716, 5.544, 7.398], [1.104, 0.836, 10.284], [10.43, 6.488, 8.854], [6.643, 5.344, 5.736], [5.637, 10.237, 8.659], [2.336, 6.854, 8.054], [2.965, 3.714, 7.28], [6.07, 1.26, 8.291], [6.413, 4.71, 10.916], [5.263, 8.198, 12.661], [10.417, 3.417, 6.347], [4.815, 8.59, 6.34], [9.704, 9.917, 12.516], [9.85, 0.458, 8.38], [9.884, 9.558, 10.919], [8.174, -0.089, 12.808], [1.989, 2.544, 12.163], [1.772, 7.168, 10.625], [3.967, 4.629, 5.073], [7.546, 1.38, 7.644], [0.984, 8.976, 8.945], [6.913, 0.24, 11.841], [3.644, 0.997, 6.555], [3.87, 9.921, 6.125], [9.304, 4.615, 6.116], [4.442, 3.037, 11.427], [1.226, 3.705, 5.365], [9.069, 5.757, 9.342], [6.745, 6.378, 10.971], [8.76, 9.914, 6.298], [3.258, 1.998, 5.309], [0.144, 10.201, 9.594], [5.652, 9.732, 12.187], [6.0, 2.444, 9.402], [10.563, 7.294, 15.892], [0.205, 0.681, 12.78], [2.073, 2.758, 8.232], [8.792, 2.094, 21.212], [3.48, 8.7, 22.985], [8.73, 3.385, 19.686], [8.763, 7.248, 21.102], [1.728, 7.586, 23.27], [3.509, 7.375, 19.261], [0.332, 7.189, 18.83], [7.159, 4.554, 19.082], [8.287, 8.596, 15.533], [2.107, 4.776, 20.102], [8.645, 5.596, 17.198], [5.574, 2.222, 17.286], [3.452, 0.904, 20.626], [3.522, 5.98, 20.716], [5.203, 2.058, 21.01], [10.479, -0.328, 24.373], [8.727, 3.77, 24.799], [5.226, 3.77, 24.807], [3.39, 2.455, 19.115], [8.73, 0.964, 24.748], [1.731, 9.024, 24.797], [5.142, 4.798, 20.628], [6.657, 6.468, 15.596], [1.637, 7.28, 21.111], [10.478, 8.7, 22.984], [8.727, 9.022, 24.799], [5.228, 6.213, 24.75], [3.48, 4.92, 24.375], [10.475, 0.923, 22.789], [3.48, -0.331, 24.376], [1.725, 6.214, 24.742], [1.676, 9.968, 20.964], [1.724, 0.966, 24.746], [10.48, 0.642, 20.703], [10.33, 6.129, 20.688], [7.164, 2.044, 19.222], [6.979, -0.33, 24.376], [3.481, 3.45, 22.984], [8.727, 2.334, 23.273], [5.277, 7.334, 21.164], [6.974, 3.451, 22.986], [3.48, 0.923, 22.793], [5.229, 9.021, 24.803], [1.556, 3.371, 18.743], [6.973, 6.174, 22.794], [3.493, 9.924, 19.164], [6.976, 8.702, 22.983], [1.689, 2.031, 21.066], [10.478, 6.172, 22.789], [8.727, 7.585, 23.273], [6.977, 4.919, 24.377], [1.874, 8.664, 19.471], [10.234, 4.684, 19.134], [7.025, 0.586, 20.704], [6.352, -0.179, 15.949], [5.204, 8.613, 19.43], [1.731, 3.772, 24.799], [3.48, 6.173, 22.792], [5.232, 0.964, 24.752], [1.29, 4.746, 17.207], [8.73, 6.211, 24.743], [6.517, 5.937, 17.524], [6.972, 5.945, 20.735], [10.479, 3.448, 22.984], [5.228, 7.583, 23.274], [1.73, 2.334, 23.272], [10.479, 4.92, 24.372], [4.928, 4.865, 17.873], [5.294, 3.298, 19.08], [5.321, 9.99, 20.926], [5.227, 2.333, 23.276], [6.977, 0.925, 22.792], [2.38, 8.509, 17.026], [7.457, 3.351, 14.834], [10.528, 9.952, 15.91], [3.561, 3.18, 14.923], [10.518, 0.756, 17.3], [10.336, 2.075, 19.081], [10.423, 6.008, 17.358], [6.763, 7.147, 19.146], [9.719, 3.874, 14.933], [0.114, 4.767, 11.507], [1.354, 1.944, 17.052], [8.704, 4.764, 21.118], [8.704, 1.357, 17.014], [2.768, 7.656, 16.321], [6.565, 10.13, 18.72], [8.586, 3.619, 14.882], [3.408, 0.863, 14.915], [10.013, 3.926, 10.889], [10.067, 8.757, 13.592], [8.764, 10.145, 20.626], [3.13, 6.824, 15.617], [6.373, 8.322, 15.638], [5.111, 8.378, 14.248], [3.482, 2.023, 14.932], [5.501, 8.016, 17.266], [6.841, 0.912, 17.35]]}, "run_times": ["melt and quench of 2 cells with the learned potential PET-MAD, 64 runs (170 atoms): 2,721 to 7,234 s each on 4 vCPUs (AMD EPYC, Intel Xeon).", "r²SCAN relaxation, 125 runs (170 atoms): 143 to 1,451 s each on 16 vCPUs (AMD EPYC, Intel Xeon).", "HSE06 single point, 4 runs (170 atoms): 526 to 774 s each on 16 vCPUs (AMD EPYC, Intel Xeon)."]}